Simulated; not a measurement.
{"formula": "PdAlTe2", "space_group": "R3m", "property": "electric field gradients and quadrupole couplings", "method": {"name": "r²SCAN+rVV10", "program": "our DFT code", "known_error": "In our tests on 74 crystals, 83 quadrupole couplings of various elements lay typically 10% from the measured ones, and within 25% four times in five, though small ones can be far off."}, "notes": ["The gradients are for atoms at rest. Vzz is the tensor's principal value of largest size. A coupling is the size of eQVzz/h, for the isotope's tabulated quadrupole moment Q (Stone, IAEA, INDC(NDS)-0833, 2021). A site's number counts its element's sites in the structure's order.", "Spin–orbit coupling is left out, which can move the gradients at and beside Te. In our tests it moved some heavy elements' by next to nothing, and Bi's in Bi₂Se₃ by over half.", "The gradient at Pd is what is left of large parts that cancel. In our repeats of gradients over 0.3 × 10²¹ V/m² that passed our other checks, our DFT code's and VASP's sizes differed by over a quarter at 3 of 36 sites of Pd and 12 of 55 of Pt."], "caution": "Some of these results are doubtful; see the notes after them.", "structure": {"cell": {"a": 4.024, "c": 21.742}, "sites": [["Pd", "3a", 0, 0, 0], ["Al", "3a", 0, 0, 0.3848], ["Te", "3a", 0, 0, 0.1226], ["Te", "3a", 0, 0, 0.6052]], "relaxed_in": "r²SCAN+rVV10", "starting_structure": "a calculated one from the Alexandria database"}, "values": {"sites": {"Pd": {"Vzz_1e21_V_per_m2": -2.24, "asymmetry": 0.01, "isotope": "105Pd", "quadrupole_coupling_size_MHz": 35.8, "highest_NQR_line_MHz": 10.7}, "Al": {"Vzz_1e21_V_per_m2": 1.23, "asymmetry": 0.0, "Vzz_axis": "along c", "isotope": "27Al", "quadrupole_coupling_size_MHz": 4.34, "highest_NQR_line_MHz": 1.3}, "Te1": {"Vzz_1e21_V_per_m2": 25.0, "asymmetry": 0.0}, "Te2": {"Vzz_1e21_V_per_m2": -14.8, "asymmetry": 0.0}}}, "ground_state": {"method": "r²SCAN+rVV10", "program": "our DFT code", "energy_above_hull_meV_per_atom": 83, "magnetic_order": "none"}, "notes_on_the_results": {"notes": ["By Löwdin's projections, Al's p orbital along the axis of Vzz holds 0.67 electrons, and the two across it 0.66 each on average. These counts move charge from anions to cations, so they compare only between sites with like neighbours, and to about 0.03 electron. In our tests an imbalance of under 0.2 electron followed the gradient poorly.", "At Pd, Te1 and Te2, a coarser mesh of k-points may change the gradient by up to a quarter, or by 0.04 × 10²¹ V/m² where it is small.", "The remaining notes are on the crystal's structure and ground state.", "The crystal's relaxation began in space group Cm with 4 atoms in the primitive cell, and ended within 0.03 Å of the higher symmetry of space group R3m."]}, "run_times": {"this_property": ["Our DFT code, r²SCAN+rVV10 single point with electric field gradients, 2 runs (4 atoms): 26 s (4,000 k-points) and 64 s (10,192 k-points) on 16 vCPUs (AMD EPYC).", "Our DFT code, r²SCAN+rVV10 single point (4 atoms, 2,312 k-points): 27 s on 16 vCPUs (AMD EPYC).", "Together these used 31 vCPU-minutes."]}}